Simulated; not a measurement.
{"formula": "Ba3Pb5", "space_group": "Cmcm", "property": "Bader charges", "method": {"name": "r²SCAN, with Bader's analysis of the density", "program": "our DFT code", "known_error": "In our tests on over 100 crystals, our DFT code's and VASP's mean charges of an element differed by 0.01 e in the median, and by about 0.3 e at most, in perchlorates, where our DFT code's match a calculation with all the electrons."}, "notes": ["Sites are numbered by element in the order of the structure's list, and are given only where an element's atoms differ by 0.05 e or more.", "A Bader charge is not an oxidation state: in a salt it's usually smaller, and in an alloy it also counts how the atoms share the space.", "Our own script averages the atoms' charges, and gives any maximum of the density on a bond between two like atoms of a non-metal or metalloid to those atoms.", "Electrons between the atoms, as in an electride, count as an atom's unless the density has a maximum there.", "The values leave out spin–orbit coupling."], "values": {"mean_charges_e": {"Ba": 1.19, "Pb": -0.71}, "charges_of_unlike_sites_e": {"Pb1": -0.58, "Pb2": -0.74, "Pb3": -0.76}, "mean_basin_volumes_Å3": {"Ba": 31.2, "Pb": 41.0}}, "structure": {"cell": {"a": 11.305, "b": 9.227, "c": 11.459}, "sites": [["Ba", "4c", 0, 0.1401, 0.25], ["Ba", "8e", 0.2945, 0, 0], ["Pb", "4c", 0, 0.5439, 0.25], ["Pb", "8f", 0, 0.1944, 0.5556], ["Pb", "8g", 0.1984, 0.7872, 0.25]], "relaxed_in": "r²SCAN", "starting_structure": "a measured one from the Crystallography Open Database"}, "ground_state": {"method": "r²SCAN", "program": "our DFT code", "energy_above_hull_meV_per_atom": 5, "magnetic_order": "none"}, "run_times": {"this_property": ["Our DFT code, r²SCAN single point with Bader charges (16 atoms, 144 k-points): 22 s on 16 vCPUs (AMD EPYC)."]}}